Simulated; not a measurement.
{"formula": "Cu5Si", "space_group": "P4/mmm", "property": "electric field gradients and quadrupole couplings", "method": {"name": "r²SCAN", "program": "dft", "known_error": "In our tests on 74 crystals, 83 quadrupole couplings of various elements lay typically 10% from the measured ones, and within 25% four times in five, though small ones can be far off."}, "caution": "Some of these results are doubtful; see the notes after them.", "values": {"sites": null}, "structure": {"cell": {"a": 2.559, "c": 10.72}, "sites": [["Cu", "1a", 0, 0, 0], ["Cu", "2g", 0, 0, 0.3327], ["Cu", "2h", 0.5, 0.5, 0.1631], ["Si", "1d", 0.5, 0.5, 0.5]], "relaxed_in": "r²SCAN", "starting_structure": "a calculated one from the Alexandria database"}, "ground_state": {"method": "r²SCAN", "program": "dft", "energy_above_hull_meV_per_atom": 128, "magnetic_order": "none"}, "notes_on_the_results": {"notes": ["The gradients are for atoms at rest. Vzz is the tensor's principal value of largest size, in 10²¹ V/m², and η its asymmetry. C_Q is the size of eQVzz/h, for ⁶³Cu, which has spin 3/2 and Q = −220 mb (Stone, IAEA, INDC(NDS)-0833, 2021). A site's number counts its element's sites in the structure's order. None is given as a value, since a gradient at Cu didn't settle.", "The gradient at Cu1 didn't settle, since its Vzz of about −0.09 changes by 0.04 on a coarser mesh of k-points.", "At Cu2, Vzz = −0.53 along c and η = 0, so ⁶³Cu has C_Q = 2.81 MHz and its NQR line at 1.40 MHz.", "At Cu3, Vzz = +1.10 along c and η = 0, so ⁶³Cu has C_Q = 5.86 MHz and its NQR line at 2.93 MHz.", "By Löwdin's projections, Cu2's d orbitals hold 9.75 electrons, and dxy + dx²−y² − (dxz + dyz)/2 − dz² is 0.00, with z along the axis of Vzz; Cu3's d orbitals hold 9.80 electrons, and dxy + dx²−y² − (dxz + dyz)/2 − dz² is 0.00, with z along the axis of Vzz. These counts move charge from anions to cations, so they compare only between sites with like neighbours, and to about 0.03 electron. A positive imbalance makes Vzz more positive, but uneven p orbitals, which aren't counted, often outweigh it.", "Vzz at other sites: Si −0.50.", "At another element's site that isn't called unsure, a coarser mesh of k-points may change the gradient by up to a quarter, or by 0.04 × 10²¹ V/m² where it is small.", "The remaining notes are on the crystal's structure and ground state.", "Another structure of this formula, one from Alexandria in space group P-62m, lies 113 meV per atom below the crystal."]}, "run_times": {"this_property": ["r²SCAN single point with electric field gradients (6 atoms, 5,760 k-points): 13 s on 16 vCPUs (AMD EPYC).", "r²SCAN single point with electric field gradients (6 atoms, 2,592 k-points): 20 s on 4 vCPUs (AMD EPYC).", "r²SCAN single point (6 atoms, 1,176 k-points): 15 s on 4 vCPUs (AMD EPYC).", "Together these used 5.8 vCPU-minutes."]}}